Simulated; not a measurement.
{"formula": "Ta2AlC", "space_group": "P6_3/mmc", "property": "relaxed structure and ground state", "method": {"name": "MS2", "program": "VASP 6.6.1", "in_general": "The crystal is relaxed with density functional theory in VASP, a plane-wave PAW code, using MS2, a meta-GGA functional, with spin. DFT starts from a learned potential's guess (PET-MAD or PET-OMat) where that lies near the starting structure, and from the starting structure too where the guess goes far. A few collinear magnetic orders are tried wherever a moment survives, and the relaxation keeps the starting symmetry unless such an order lowers it. All this is at 0 K, for perfectly ordered crystals, without zero-point energy, spin–orbit coupling, a Hubbard U or long-range dispersion forces. VASP gives the energies, forces and stresses, and our own optimiser moves the atoms and the cell, with the stress corrected for the finite cutoff. In our tests, runs on one structure settled in states up to 0.17 eV per atom apart, and volumes were up to 8% too small."}, "values": {"volume_Å3_per_atom": 14.1, "density_g_per_cm3": 11.8, "formation_energy_eV_per_atom": -0.523, "band_gap_eV": 0.0, "magnetic_order": "none"}, "structure": {"cell": {"a": 3.067, "c": 13.853}, "sites": [["Ta", "4f", "1/3", "2/3", 0.5902], ["Al", "2c", "1/3", "2/3", 0.25], ["C", "2a", 0, 0, 0]], "relaxed_in": "MS2", "starting_structure": "a calculated one from the Materials Project", "before_relaxation": {"space_group": "P6_3/mmc", "cell": {"a": 3.08, "c": 13.933}, "sites": [["Ta", "4f", "1/3", "2/3", 0.5899], ["Al", "2c", "1/3", "2/3", 0.25], ["C", "2a", 0, 0, 0]]}}, "notes_on_the_results": {"notes": ["Relaxed Ta₂AlC: space group P6_3/mmc, 8 atoms in the primitive cell, 14.10 Å³ per atom, 11.80 g/cm³", "Neighbours: Ta has 3 C at 2.17 Å, 3 Al at 2.84 Å and 9 Ta (3 at 3.06 and 6 at 3.07 Å). Al has 6 Ta at 2.84 Å and 6 Al at 3.07 Å [anticuboctahedron]. C has 6 Ta at 2.17 Å [CTa₆ octahedron].", "Formation energy: −0.523 eV per atom, from bcc Ta (space group Im-3m), fcc Al (space group Fm-3m) and graphite (space group P6_3/mmc).", "Magnetism: no moments. No lower state came from starting with parallel spins.", "Band gap (MS2): none, so it is a metal. The density of states at the Fermi level, averaged over about 0.1 eV, is 0.34 per eV per atom."]}, "run_times": {"this_calculation": ["VASP, MS2 single point, 4 runs (8 atoms): from 69 s (300 k-points, light settings) to 3.9 min (300 k-points, spin-polarised, light settings) on 4 vCPUs (AMD EPYC), summing to 8.2 min.", "The learned potential PET-OMat, finite-difference Hessian to precondition DFT's relaxation, 2 runs (8 atoms): 9 to 10 s each on 4 vCPUs.", "VASP, MS2 relaxation (8 atoms, 300 k-points, 4 steps): 10 min on 4 vCPUs (AMD EPYC).", "VASP, MS2 relaxation (8 atoms, 507 k-points, 4 steps): 6.3 min on 16 vCPUs (AMD EPYC).", "VASP, MS2 single point with band energies (8 atoms, 507 k-points, bands at 114 k-points): 14 min on 4 vCPUs (AMD EPYC).", "Together these used 3.8 vCPU-hours."]}}